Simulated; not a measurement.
{"material": "amorphous Ge₃₈Ga₃₀Te₃₂", "family": "selector and phase-change alloys", "design": {"base": "Te", "second": "Ge", "second_percent": 38, "third": "Ga", "third_percent": 30, "fourth": null, "fourth_percent": 0}, "nominal_atomic_percent": {"Ga": 30.0, "Ge": 38.0, "Te": 32.0}, "method": "A learned potential (a NEP) cooled 6 melts of about 100 atoms (starting temperature 1200 K) at 0.7 K/ps, under 0.3 GPa, and another, PET-MAD, annealed them. r²SCAN+rVV10 then relaxed each glass's atoms and volume at 0 K. The melts were cooled under a load, which was chosen to bring six trial glasses near their measured densities. So fast a quench leaves more disorder than a real glass has, and the composition may really crystallise or unmix. VASP then calculated the cells in r²SCAN+rVV10 at one k-point, without spin. A cell counts as relaxed if no force is over 0.15 eV/Å. A learned potential proposes how the ions follow a strain or a field, and directions in which it slides are pinned. That can leave one cell's modulus a fifth too high. The moduli are Voigt's averages, an upper bound. Neighbours are counted within 0.4 Å of the sum of their covalent radii but not across four-membered rings, and their means are over the atoms. The mean bond length averages each kind of bond's median. The formation energy is from the elements' crystals and molecules, whose runs had their own cutoff and k-meshes, with no correction. The electrons' responses are plain r²SCAN's. The spectrum is of independent electrons on a finer mesh, with the empty bands raised by HSE06's shift. Tauc's line is fitted where α is 100,000 to 400,000 per cm. The index is at 1550 nm, from that spectrum alone. The index leaves out the defects' absorption, below the Tauc gap or under 0.25 eV in r²SCAN. A nearly gapless cell's index can be a fifth from the others'.", "check_against_measurements": {"summary": "Against measurements on chalcogenide films and glasses, this method's mean error, and its root-mean-square error in a change, were: density 3% low and 4% (32 cases, and 1 with no value); Young's modulus 14% low and 20% (32 cases); index 7% high and 11% (18 cases); dielectric constant κ 4% high and 24% (8 cases, and 2 with no value); Tauc gap 22% low and 29% (27 cases). Over amorphous materials of all sorts, they were 1% high and 2% for 50 bond lengths, and 1% high and 13% for 53 coordination numbers. Between like materials the Tauc gap did no better than predicting no change. There were too few cases to judge dielectric constant κ. No formation energy or thermal conductivity was compared.", "properties": {"density": {"bar": "met", "least_change_taken_as_resolved": "10%"}, "Young's modulus": {"bar": "missed, with an error in a change of 20%, against a bar of 13% and 44% for predicting no change", "least_change_taken_as_resolved": "22%"}, "refractive index": {"bar": "missed, with an error in a change of 11%, against a bar of 3.5% and 22% for predicting no change", "least_change_taken_as_resolved": "13%"}, "mean bond length": {"bar": "missed, with an error in a change of 2.7% among films, against a bar of 2% and 22% for predicting no change", "least_change_taken_as_resolved": "4%"}, "mean coordination number": {"bar": "missed, with an error in a change of 13% (15% among films), against a bar of 10% and 69% for predicting no change", "least_change_taken_as_resolved": "17%"}}, "failed": {"Tauc gap, between like materials": "an error in a change of 29%, against a bar of 9% and 24% for predicting no change"}}, "remarks": ["Tauc's line is fitted to the cells' mean r²SCAN spectrum of independent electrons, raised by that much, where α is 100,000 to 400,000 cm⁻¹."], "density_g_per_cm3": {"mean": 5.401, "standard_error": 0.012, "cells": 6}, "youngs_modulus_gpa": {"mean": 52.409, "standard_error": 0.69, "cells": 6}, "refractive_index": {"mean": 4.29, "standard_error": 0.111, "cells": 4}, "tauc_gap_ev": {"mean": 0.647, "standard_error": 0.041, "cells": 4}, "mean_coordination": {"mean": 3.607, "standard_error": 0.018, "cells": 6}, "mean_bond_length_angstrom": {"mean": 2.585, "standard_error": 0.004, "cells": 6}, "formation_energy_ev_per_atom": {"mean": -0.057, "standard_error": 0.003, "cells": 6}, "reuss_lower_bound_on_youngs_modulus_gpa": 51.005, "neighbours": {"Ga": {"Ga": {"number": 0.356, "median_distance_angstrom": 2.465}, "Ge": {"number": 1.444, "median_distance_angstrom": 2.472}, "Te": {"number": 2.128, "median_distance_angstrom": 2.703}}, "Ge": {"Ga": {"number": 1.14, "median_distance_angstrom": 2.472}, "Ge": {"number": 2.096, "median_distance_angstrom": 2.467}, "Te": {"number": 0.732, "median_distance_angstrom": 2.681}}, "Te": {"Ga": {"number": 1.995, "median_distance_angstrom": 2.703}, "Ge": {"number": 0.87, "median_distance_angstrom": 2.681}}}, "spectrum": {"note": "Near and below the gap it includes the defect states that so fast a quench leaves.", "photon_energy_ev": [0.1, 0.6, 1.1, 1.6, 2.1, 2.6, 3.1, 3.6], "epsilon_2": [0.0, 7.221, 5.784, 8.983, 12.097, 14.34, 16.184, 16.959]}, "notes_on_the_results": {"remarks": ["Cell 1 gave no response to a field. Its gap in r²SCAN is under 0.25 eV, which is too narrow for a finite field.", "Cell 3 gave no response to a field. Its gap in r²SCAN is under 0.25 eV, which is too narrow for a finite field.", "Cell 4 gave no response to a field. Its gap in r²SCAN is under 0.25 eV, which is too narrow for a finite field.", "HSE06's highest filled and lowest empty levels at Γ, which may be a defect's, lie 0.23, 0.77, 0.42, 0.22 eV apart in the cells. It puts the six levels on each side of the gap 0.27 eV further apart, on average, than r²SCAN does.", "The cells' own indices are 4.179, 4.320, 4.587, 4.075, and those cells' mean density is 5.402 g/cm³.", "These cells' mean spectrum absorbs at the index's wavelength (α is about 50,000 cm⁻¹), so that figure is the real part."]}, "run_times": ["melt and quench on a learned NEP in LAMMPS, and an anneal on PET-MAD-S 1.6, 6 runs (100 atoms): 1,274 to 1,743 s each on 4 vCPUs (AMD EPYC).", "r²SCAN+rVV10 relaxation in VASP, 6 runs (100 atoms): 305 to 872 s each on 16 vCPUs (AMD EPYC, Intel Xeon).", "r²SCAN response to a field in VASP, with no result, 3 runs: 59 to 101 s each on 16 vCPUs (AMD EPYC, Intel Xeon).", "r²SCAN+rVV10 elastic constants in VASP, 6 runs (100 atoms): 583 to 1,127 s each on 16 vCPUs (AMD EPYC, Intel Xeon).", "HSE06 levels in VASP, 4 runs (100 atoms): 155 to 249 s each on 16 vCPUs (AMD EPYC).", "r²SCAN optical spectrum in VASP, 4 runs (100 atoms): 338 to 439 s each on 16 vCPUs (AMD EPYC).", "r²SCAN response to a field in VASP (100 atoms): 2,379 s on 16 vCPUs (AMD EPYC).", "r²SCAN+rVV10 force constants in VASP (100 atoms): 616 s on 16 vCPUs (AMD EPYC)."]}